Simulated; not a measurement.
{"formula": "K4Nb6O17", "space_group": "Pna2_1", "property": "a calculation that gave no result", "of": "relaxed structure and ground state", "method": {"name": "vdW-DF-cx", "program": "VASP 6.6.1", "in_general": "The crystal is relaxed with density functional theory in VASP, a plane-wave PAW code, using vdW-DF-cx, a nonlocal van der Waals functional, with spin. DFT starts from a learned potential's guess (PET-MAD or PET-OMat) where that lies near the starting structure, and from the starting structure too where the guess goes far. A few collinear magnetic orders are tried wherever a moment survives, and the relaxation keeps the starting symmetry unless such an order lowers it. All this is at 0 K, for perfectly ordered crystals, without zero-point energy, spin–orbit coupling or a Hubbard U. VASP gives the energies, forces and stresses, and our own optimiser moves the atoms and the cell, with the stress corrected for the finite cutoff."}, "notes": ["Its times may leave out other runs that it had begun."], "structure": {"relaxed_in": null, "starting_structure": "a measured one from the Crystallography Open Database", "before_relaxation": {"space_group": "Pna2_1", "cell": {"a": 33.21, "b": 6.46, "c": 7.83}, "sites": [["K", "4a", 0.0214, 0.2052, 0], ["K", "4a", 0.0819, 0.6661, 0.0043], ["K", "4a", 0.2177, 0.3547, 0.0033], ["K", "4a", 0.2209, 0.3489, 0.5058], ["Nb", "4a", 0.0499, 0.3198, 0.4928], ["Nb", "4a", 0.0954, 0.8631, 0.4925], ["Nb", "4a", 0.1252, 0.2442, 0.7553], ["Nb", "4a", 0.1272, 0.2325, 0.2395], ["Nb", "4a", 0.1741, 0.7941, 0.2464], ["Nb", "4a", 0.1741, 0.7983, 0.7542], ["O", "4a", 0.004, 0.6252, 0.9784], ["O", "4a", 0.0426, 0.017, 0.5188], ["O", "4a", 0.0683, 0.29, 0.24], ["O", "4a", 0.068, 0.3289, 0.7314], ["O", "4a", 0.0737, 0.6126, 0.4762], ["O", "4a", 0.1026, 0.9271, 0.2657], ["O", "4a", 0.1099, 0.9082, 0.7353], ["O", "4a", 0.1169, 0.2186, 0.9975], ["O", "4a", 0.1209, 0.1888, 0.4943], ["O", "4a", 0.1445, 0.5024, 0.7411], ["O", "4a", 0.1536, 0.4838, 0.2353], ["O", "4a", 0.1561, 0.777, 0.5152], ["O", "4a", 0.1676, 0.7673, 0.0042], ["O", "4a", 0.1783, 0.0952, 0.7489], ["O", "4a", 0.1902, 0.0843, 0.2451], ["O", "4a", 0.2219, 0.7217, 0.7111], ["O", "4a", 0.2279, 0.7214, 0.268]]}}, "notes_on_the_results": {"notes": ["It was stopped before it finished."]}, "run_times": {"this_calculation": ["The learned potential PET-MAD, first guess at the structure, which DFT may not use (108 atoms): 39 s on 4 vCPUs (AMD EPYC).", "VASP, vdW-DF-cx single point, 2 runs (108 atoms, 9 k-points, spin-polarised, light settings): 53 min to 4.7 h each on 32 vCPUs.", "The learned potential PET-OMat, finite-difference Hessian to precondition DFT's relaxation, 3 runs (108 atoms): 49 to 56 s each on 4 vCPUs (AMD EPYC), summing to 2.6 min.", "VASP, vdW-DF-cx relaxation, 2 runs (108 atoms): 7.2 h (6 k-points, 14 steps) and 8.8 h (9 k-points, 11 steps) on 32 vCPUs.", "VASP, vdW-DF-cx relaxation, unfinished (108 atoms, 18 k-points): 10 h on 32 vCPUs (Intel Xeon).", "Together these used 1008 vCPU-hours."]}}